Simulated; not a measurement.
{"step": "COH* → OH* + C*", "face": "tetragonal MoSi₂(112)", "about": "Part of a network of reactions for the thermal atomic layer deposition of MoSi2 on itself. The slab was cut from the crystal at rev-vdW-DF2's lattice (a = 3.215, c = 7.867 Å), and is 8.3 Å thick, with its lowest 57% of atoms held and Si outermost. In rev-vdW-DF2 it had the lowest surface energy of 19 endings of 9 low-index faces that aren't polar, each in its smallest cell, at chemical potentials midway between those of the film's equilibria with its two neighbouring solids. In rev-vdW-DF2's tests of this slab with Cl, CO and an adatom, a finer k-mesh than the energies' moved an energy of adsorption by up to 0.02 eV (1.8%), a wider cell (where the site was the same) by 0.03 eV (2.3%), and more held layers by 0.09 eV (7.4%), where the percentages are of those energies' mean size. Its outer atoms shift off their symmetric places, in patterns that lie within 0.02 eV a cell of one another. The film is taken to be this form of the crystal, though it may grow in another, or be amorphous.", "method": "Plane-wave PAW DFT in our DFT code. rev-vdW-DF2 made the structures and vibrations, from starts that learned potentials proposed, and r²SCAN+rVV10, optB88-vdW and RPBE are single points on those structures. optB88-vdW is close kin to rev-vdW-DF2, so their agreement shows little, and RPBE has no dispersion, so it binds large fragments too weakly. A star marks what is adsorbed. Each fragment is alone in its cell on a clean face, where a film that grows is crowded and rough. Energies are electronic, with no zero-point energy unless they say so. The slab is Mo24Si60, with its lowest 48 atoms held, in a cell of 1.24 nm² by 25 Å, with a dipole correction. Its k-mesh is 2×2 shifted for structures and 3×3 for energies, which are extrapolated from a Gaussian smearing of 0.2 eV. Each energy had a search for lower electronic states. rev-vdW-DF2's also tested for a magnet, and the other methods have spin only where it found one. Wavenumbers are with the slab held still, so by the reduced mass the stretch of a bond to one of its atoms is too low, by up to about half where that atom is much the lighter. Reactants and products are each at their lowest found, and apart, from runs that aren't among those timed here. Atoms count as bonded within 1.22 times the sum of their covalent radii plus 0.1 Å, and hollows of different stacking aren't told apart.", "search": "The learned potential PET-MAD began 18 scans and 40 guesses with the bonds half made, and refined the lowest, which it also tried at 24 other places. Another learned potential climbed from 32 copies of the lowest tops. DFT tried 4 of the lowest paths, and a lower one may exist. Moves between sites and conformers are taken to be faster than the step. One calculator jumped between all these structures, which is the likely cause of any warning on its trajectory's energy.", "known_errors": ["Against 15 barriers of small molecules on Ru, Rh, Ir and NiAl, derived from measurements (three are those of functionals that match molecular beams, one of them RPBE), the mean absolute error was 0.41 eV (46% of the mean size) in rev-vdW-DF2, 0.50 (55%) in r²SCAN+rVV10, 0.35 (39%) in optB88-vdW and 0.16 (18%) in RPBE. On average rev-vdW-DF2 put the 7 from the gas 0.56 eV (77%) too low, the 5 splittings on the surface 0.29 eV (31%) too low and the 3 recombinations 0.28 eV (22%) too high. In rev-vdW-DF2, 29 differences between them of over 0.2 eV (0.87 on average) were 58% off, and 86% had the right sign. So rev-vdW-DF2 missed our pass mark (0.2 eV and 25%, with differences under 50% off and 85% right in sign). RPBE met it. Trends between faces are barely tested. No measured case had a halogen, a precursor or a large ligand, or was on Mo or a silicide.", "A random 162 steps were searched again on PET-MAD alone, about three times as hard and from another seed. In rev-vdW-DF2 its top was over 0.1 eV lower (about 14% of a typical barrier) in 24, and that much higher in 11. Only 10 of the lower ones were converged saddles that lead to the products, and those were at most 0.5 eV lower.", "As a test of the program alone, VASP made r²SCAN+rVV10 single points on the same structures for 1099 steps of smaller fragments without spin. Its barriers differed from our DFT code's by a mean 0.004 eV (0.6% of their mean size), and by at most 0.03."], "outcome": "The top is a saddle that was converged on DFT's forces, with a negative curvature along its mode. DFT relaxations from its two sides gave the structures before and after it. Those could stop at 0.05 eV/Å, so either may be a shelf and no true minimum.", "top_above_the_reactants_eV": {"rev-vdW-DF2": 1.07, "r²SCAN+rVV10": 1.21, "optB88-vdW": 1.02, "RPBE": 1.2, "range": "0.19 eV, 17% of their mean size (0.19 eV without RPBE)"}, "reaction_energy_eV": {"rev-vdW-DF2": -0.93, "r²SCAN+rVV10": -1.02, "optB88-vdW": -1.02, "RPBE": -0.94, "range": "0.09 eV, 9% of their mean size (0.09 eV without RPBE)", "signs": "agree"}, "rates": {"about": "By transition-state theory, at kT/h over the highest in free energy of the top and the two sides, with no tunnelling, diffusion or count of equivalent paths. Where two fragments meet, a constant is per site, and is to be multiplied by both coverages. The adsorbate's atoms vibrate harmonically on a rigid slab, with imaginary modes and those under 50 cm⁻¹ raised to that, which understates the entropy of what is loosely bound.", "°C": [200, 300, 400], "forward": {"rev-vdW-DF2_zero_point_change_to_the_top_eV": -0.05, "rev-vdW-DF2_prefactor_over_the_top_at_300_°C_per_s": "3.5e+12", "log10_rate_constant_per_s": {"rev-vdW-DF2": [1.6, 3.6, 4.9], "r²SCAN+rVV10": [0.2, 2.4, 3.9], "optB88-vdW": [2.2, 4.0, 5.3], "RPBE": [0.3, 2.4, 4.0], "range": [2.0, 1.6, 1.4], "range_without_RPBE": [2.0, 1.6, 1.4]}}, "backward": {"rev-vdW-DF2_zero_point_change_to_the_top_eV": -0.02, "rev-vdW-DF2_prefactor_over_the_top_at_300_°C_per_s": "2.5e+12", "log10_rate_constant_per_s": {"rev-vdW-DF2": [-8.8, -5.1, -2.5], "r²SCAN+rVV10": [-11.2, -7.1, -4.2], "optB88-vdW": [-9.2, -5.4, -2.8], "RPBE": [-10.3, -6.3, -3.5], "range": [2.4, 2.0, 1.7], "range_without_RPBE": [2.4, 2.0, 1.7]}}}, "in_rev-vdW-DF2": {"apart": {"COH*": "C to 1 Mo and 2 Si", "C*": "C to 1 Mo and 2 Si", "OH*": "O to 1 Si"}, "along_the_path": {"before": {"eV_against_the_top_on_the_structures_mesh": -1.03, "parting_C1–O2_Å": 1.39, "bonded": "C to 1 Mo and 2 Si"}, "top": {"eV_against_the_top_on_the_structures_mesh": 0.0, "parting_C1–O2_Å": 1.73, "bonded": "C to 1 Mo and 2 Si; O to 1 Si"}, "after": {"eV_against_the_top_on_the_structures_mesh": -1.96, "parting_C1–O2_Å": 3.56, "bonded": "C to 1 Mo and 2 Si; O to 1 Si"}}, "at_the_top": {"bonds_to_the_slab_Å": {"C1–Si(s)": [1.84, 1.91], "C1–Mo(s)": [2.16], "O2–Si(s)": [1.93]}, "own_bonds_Å": {"C1–O2": 1.73, "O2–H3": 0.98}, "bader_charge_e": -1.99, "bader_charges_e": {"C1": -1.44, "O2": -1.1, "H3": 0.55}, "work_function_eV": {"clean": 4.58, "with_it": 4.31}, "d_band_centre_of_the_bonded_atoms_when_clean_eV": -0.28, "largest_move_of_a_slab_atom_Å": 0.57, "wavenumbers_cm-1": "352i 172 354 436 458 544 699 967 3486", "structure_Å": "C1 0.00 0.00 0.54; O2 -1.01 -0.96 1.57; H3 -0.46 -1.56 2.13; Mo(s) -1.22 0.21 -1.23; Si(s) 1.38 -0.80 -0.37; Si(s) 0.23 1.87 0.23; Si(s) -2.07 -1.65 0.11"}}, "doubts": ["Some of these results are doubtful; see the notes after them."], "notes_on_the_results": {"doubts": ["C* moves distant atoms of the slab by up to 0.43 Å, so its energy may include a change of the face itself."]}, "run_times": ["a search for a fragment's poses with the learned potential PET-MAD (87 atoms): 354 s on 16 vCPUs (AMD EPYC).", "a search for a step's saddles with the learned potential PET-MAD (87 atoms): 1,132 s on 16 vCPUs (AMD EPYC).", "rev-vdW-DF2 search for a saddle and its ends in our DFT code, with the learned potential PET-MAD choosing the steps, 2 runs (87 atoms): 572 to 791 s each on 16 vCPUs (AMD EPYC).", "rev-vdW-DF2 relaxation of a slab in our DFT code (84 atoms): 23 s on 16 vCPUs (AMD EPYC).", "rev-vdW-DF2 single point on a slab in our DFT code, with a search for lower electronic states, 3 runs (84 to 87 atoms): 16 to 268 s each on 16 vCPUs (AMD EPYC).", "r²SCAN+rVV10 single point on a slab in our DFT code, with a search for lower electronic states, 2 runs (84 to 87 atoms): 92 to 113 s each on 16 vCPUs (AMD EPYC).", "optB88-vdW single point on a slab in our DFT code, with a search for lower electronic states, 2 runs (84 to 87 atoms): 29 to 51 s each on 16 vCPUs (AMD EPYC).", "RPBE single point on a slab in our DFT code, with a search for lower electronic states, 2 runs (84 to 87 atoms): 41 to 50 s each on 16 vCPUs (AMD EPYC).", "searches for saddles and their ends with a learned potential, and not DFT (87 atoms): 19 s on one shared H100.", "rev-vdW-DF2 force constants of an adsorbate by finite differences in our DFT code (87 atoms): 288 s on 16 vCPUs (AMD EPYC)."]}